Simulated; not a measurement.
{"formula": "LaScS3", "space_group": "Pnma", "property": "phonon spectrum", "method": {"name": "harmonic phonons by finite displacements in r²SCAN", "program": "The DFT code for the forces and phonopy 4.13 for the interpolation, with our own scripts for the force constants and sums", "known_error": "In our tests of r²SCAN on insulators without moments, the highest optical frequency at Γ, without any longitudinal shift, was typically 1.3% from the measured one (91 crystals) and the entropy at 298 K 1.2% (62), with nine in ten within about 6 and 4%, but one soft polar mode was 30% too low."}, "notes": ["The force constants are from frozen waves at 8 distinct wavevectors, on a superlattice that is at least 7 Å across.", "The LO–TO splitting is from Born charges and ε∞ found by perturbation theory with r²SCAN.", "The optical frequencies at Γ are without the shift of the longitudinal modes.", "On a superlattice under 10 Å across the displacements may be off by 5% or more, since it has few of the long waves on which they rest.", "The sums over the modes are given whether or not the crystal survives to each temperature, and leave out anharmonicity and thermal expansion.", "An instability between the calculated wavevectors could be missed, as could a weak one to a uniform strain.", "The Debye temperature is that of a Debye spectrum with the same mean frequency, and can lie far from the usual one, which rests on the sound waves.", "The dispersion's lines are in the reciprocal axes of the conventional cell, and run from Γ up to the wave that doubles the primitive cell. A point with * is interpolated, which is least sure for the lowest branches, and can make a real mode imaginary. At ζ = 0 the longitudinal modes have their shift for that direction. On a superlattice under 10 Å across, a low mode with * can be off by half or more, as one was in our test of HfVGe.", "Wavevectors q are in the reciprocal axes of the conventional cell."], "caution": "The crystal's structure or ground state is in some doubt; see the notes after the results.", "values": {"has_imaginary_modes": false, "highest_frequency_cm-1": 397, "optical_frequencies_at_gamma_cm-1": [53, 71, 71, 77, 77, 85, 86, 90, 97, 102, 106, 108, 124, 132, 139, 140, 141, 145, 152, 167, 170, 175, 180, 182, 182, 185, 186, 191, 194, 203, 206, 210, 211, 211, 212, 245, 246, 251, 252, 252, 261, 261, 264, 269, 272, 280, 289, 298, 302, 307, 312, 316, 322, 322, 338, 359, 394], "highest_longitudinal_frequency_at_gamma_cm-1": 397, "frequencies_at_zone_boundary_cm-1": {"q = (0, 0, 1/2)": [35, 35, 41, 41, 69, 69, 82, 82, 82, 82, 86, 86, 100, 100, 116, 116, 135, 135, 138, 138, 164, 164, 177, 177, 181, 181, 182, 182, 184, 184, 194, 194, 204, 204, 211, 211, 211, 211, 245, 245, 251, 251, 261, 261, 262, 262, 271, 271, 284, 284, 296, 296, 305, 305, 326, 326, 349, 349, 396, 396], "q = (1/2, 0, 0)": [46, 46, 64, 64, 74, 74, 77, 77, 78, 78, 97, 97, 97, 97, 115, 115, 134, 134, 140, 140, 154, 154, 166, 166, 181, 181, 184, 184, 186, 186, 200, 200, 210, 210, 212, 212, 217, 217, 245, 245, 252, 252, 260, 260, 262, 262, 275, 275, 280, 280, 304, 304, 318, 318, 330, 330, 338, 338, 374, 374], "q = (1/2, 0, 1/2)": [53, 53, 62, 62, 68, 68, 72, 72, 77, 77, 98, 98, 103, 103, 117, 117, 134, 134, 140, 140, 155, 155, 163, 163, 181, 181, 184, 184, 193, 193, 193, 193, 211, 211, 212, 212, 212, 212, 245, 245, 253, 253, 260, 260, 265, 265, 274, 274, 283, 283, 301, 301, 317, 317, 319, 319, 354, 354, 371, 371], "q = (1/2, 1/2, 0)": [64, 64, 64, 64, 88, 88, 88, 88, 130, 130, 130, 130, 140, 140, 140, 140, 162, 162, 162, 162, 166, 166, 166, 166, 187, 187, 187, 187, 195, 195, 195, 195, 208, 208, 208, 208, 231, 231, 231, 231, 254, 254, 254, 254, 271, 271, 271, 271, 284, 284, 284, 284, 314, 314, 314, 314, 341, 341, 341, 341], "q = (1/2, 1/2, 1/2)": [64, 64, 64, 64, 88, 88, 88, 88, 128, 128, 128, 128, 140, 140, 140, 140, 160, 160, 160, 160, 170, 170, 170, 170, 184, 184, 184, 184, 197, 197, 197, 197, 210, 210, 210, 210, 229, 229, 229, 229, 258, 258, 258, 258, 269, 269, 269, 269, 281, 281, 281, 281, 316, 316, 316, 316, 340, 340, 340, 340], "q = (0, 1/2, 1/2)": [65, 65, 67, 67, 87, 87, 88, 88, 118, 118, 129, 129, 132, 132, 137, 137, 162, 162, 167, 167, 175, 175, 178, 178, 185, 185, 187, 187, 188, 188, 194, 194, 211, 211, 214, 214, 230, 230, 234, 234, 242, 242, 243, 243, 256, 256, 272, 272, 291, 291, 298, 298, 313, 313, 313, 313, 337, 337, 344, 344], "q = (0, 1/2, 0)": [66, 66, 67, 67, 87, 87, 88, 88, 117, 117, 131, 131, 132, 132, 134, 134, 164, 164, 168, 168, 174, 174, 177, 177, 181, 181, 186, 186, 192, 192, 194, 194, 208, 208, 214, 214, 234, 234, 235, 235, 240, 240, 243, 243, 253, 253, 271, 271, 294, 294, 301, 301, 306, 306, 315, 315, 340, 340, 341, 341]}, "dispersion_cm-1": {"(ζ, 0, 0)": {"ζ = 0": [0, 0, 0, 53, 71, 71, 77, 77, 85, 90, 92, 97, 102, 106, 116, 124, 132, 139, 140, 141, 145, 162, 167, 170, 180, 182, 182, 184, 185, 186, 191, 203, 206, 210, 211, 211, 212, 216, 245, 246, 251, 252, 253, 261, 261, 264, 272, 280, 289, 298, 302, 307, 312, 316, 322, 322, 338, 340, 359, 396], "ζ = 1/4*": [29, 36, 45, 53, 71, 73, 74, 79, 81, 87, 88, 95, 101, 110, 117, 119, 132, 137, 142, 143, 148, 153, 166, 174, 181, 182, 183, 184, 186, 187, 190, 204, 205, 208, 211, 212, 216, 219, 245, 245, 252, 252, 257, 260, 261, 268, 269, 279, 285, 286, 304, 306, 315, 316, 325, 331, 335, 340, 363, 389], "ζ = 1/2": [46, 46, 64, 64, 74, 74, 77, 77, 78, 78, 97, 97, 97, 97, 115, 115, 134, 134, 140, 140, 154, 154, 166, 166, 181, 181, 184, 184, 186, 186, 200, 200, 210, 210, 212, 212, 217, 217, 245, 245, 252, 252, 260, 260, 262, 262, 275, 275, 280, 280, 304, 304, 318, 318, 330, 330, 338, 338, 374, 374]}, "(0, ζ, 0)": {"ζ = 0": [0, 0, 0, 53, 71, 71, 77, 77, 85, 87, 90, 97, 103, 106, 108, 124, 132, 139, 140, 141, 145, 152, 167, 170, 175, 180, 182, 185, 186, 191, 194, 195, 203, 206, 210, 211, 212, 245, 246, 246, 251, 252, 261, 261, 264, 269, 272, 280, 289, 298, 302, 307, 312, 316, 322, 322, 338, 348, 359, 394], "ζ = 1/4*": [56, 60, 62, 82, 85, 90, 91, 91, 100, 109, 110, 112, 120, 121, 134, 139, 146, 147, 152, 155, 157, 165, 170, 174, 176, 177, 178, 188, 188, 189, 194, 199, 200, 201, 206, 211, 235, 239, 246, 248, 250, 254, 257, 261, 263, 268, 268, 268, 271, 287, 289, 306, 310, 317, 320, 324, 328, 341, 355, 364], "ζ = 1/2": [66, 66, 67, 67, 87, 87, 88, 88, 117, 117, 131, 131, 132, 132, 134, 134, 164, 164, 168, 168, 174, 174, 177, 177, 181, 181, 186, 186, 192, 192, 194, 194, 208, 208, 214, 214, 234, 234, 235, 235, 240, 240, 243, 243, 253, 253, 271, 271, 294, 294, 301, 301, 306, 306, 315, 315, 340, 340, 341, 341]}, "(0, 0, ζ)": {"ζ = 0": [0, 0, 0, 53, 71, 71, 77, 77, 85, 87, 90, 97, 102, 106, 108, 125, 132, 139, 141, 145, 152, 162, 170, 175, 180, 182, 182, 185, 186, 189, 191, 194, 203, 206, 210, 211, 211, 212, 245, 246, 251, 252, 252, 261, 261, 264, 269, 272, 281, 289, 298, 302, 307, 312, 317, 322, 338, 359, 394, 397], "ζ = 1/4*": [18, 21, 34, 50, 58, 77, 79, 81, 84, 84, 88, 97, 98, 102, 111, 122, 133, 138, 139, 140, 159, 164, 172, 177, 180, 181, 183, 183, 185, 188, 192, 194, 203, 205, 210, 210, 211, 212, 245, 246, 251, 252, 256, 261, 261, 263, 268, 276, 278, 290, 297, 298, 305, 309, 323, 325, 341, 356, 395, 397], "ζ = 1/2": [35, 35, 41, 41, 69, 69, 82, 82, 82, 82, 86, 86, 100, 100, 116, 116, 135, 135, 138, 138, 164, 164, 177, 177, 181, 181, 182, 182, 184, 184, 194, 194, 204, 204, 211, 211, 211, 211, 245, 245, 251, 251, 261, 261, 262, 262, 271, 271, 284, 284, 296, 296, 305, 305, 326, 326, 349, 349, 396, 396]}}, "density_of_states": {"bin_width_cm-1": 20, "percent_of_modes": [0, 0, 2, 6, 8, 5, 6, 6, 8, 12, 7, 5, 8, 7, 5, 7, 3, 3, 1, 0]}, "mean_frequency_cm-1": 199, "mean_frequency_by_element_cm-1": {"La": 100, "Sc": 214, "S": 228}, "debye_temperature_of_the_mean_frequency_K": 382, "widest_gap_cm-1": 0, "zero_point_energy_meV_per_atom": 37.1, "vibrational_free_energy_meV_per_atom": {"50 K": 37, "100 K": 34, "200 K": 18, "298 K": -8, "600 K": -130, "1000 K": -350}, "vibrational_entropy_J_per_K_mol_atoms": {"50 K": 2.5, "100 K": 8.9, "200 K": 21.0, "298 K": 29.7, "600 K": 46.3, "1000 K": 58.9}, "isochoric_heat_capacity_J_per_K_mol_atoms": {"50 K": 5.4, "100 K": 13.5, "200 K": 20.7, "298 K": 22.9, "600 K": 24.4, "1000 K": 24.7}, "isochoric_specific_heat_at_298_K_J_per_g_K": 0.408, "mean_on_site_force_constant_N_per_m": {"La": 97, "Sc": 140, "S": 106}, "rms_displacement_along_one_axis_at_298_K_Å": {"La": 0.09, "Sc": 0.085, "S": 0.086}, "rms_displacement_along_one_axis_at_0_K_Å": {"La": 0.037, "Sc": 0.046, "S": 0.051}, "rms_displacement_by_axis_at_298_K_Å": {"La": {"a": 0.104, "b": 0.073, "c": 0.088}, "Sc": {"a": 0.091, "b": 0.085, "c": 0.08}, "S": {"a": 0.091, "b": 0.083, "c": 0.085}}}, "structure": {"cell": {"a": 8.124, "b": 3.952, "c": 13.515}, "sites": [["La", "4c", 0.0825, 0.25, 0.1735], ["Sc", "4c", 0.3393, 0.25, 0.9457], ["S", "4c", 0.1924, 0.25, 0.7836], ["S", "4c", 0.3413, 0.25, 0.5149], ["S", "4c", 0.481, 0.25, 0.113]], "relaxed_in": "r²SCAN", "starting_structure": "a calculated one from the Alexandria database"}, "ground_state": {"method": "r²SCAN", "program": "dft", "energy_above_hull_meV_per_atom": 33, "magnetic_order": "none"}, "notes_on_the_results": {"notes": ["The zone's boundary is listed only where a wave doubles the cell. The softest mode there has 62% of its kinetic energy on La, 27% on S and 12% on Sc, and moves the atoms mostly along a. La moves furthest.", "The spectrum has no gap wider than 6 cm⁻¹.", "The remaining notes are on the crystal's structure and ground state.", "The crystal lies 33 meV per atom above another structure of this formula, one from the Materials Project in space group Pnma too but with its atoms arranged differently.", "At its size, the gap in r²SCAN is typically 20 to 40% too narrow, by our tests, and can be under half the real one."]}, "run_times": {"this_property": ["r²SCAN single point, 83 runs: from 33 s (20 atoms, 128 k-points) to 3.2 min (40 atoms, 64 k-points) on 16 vCPUs (Intel Xeon), summing to 2.5 h.", "r²SCAN DFPT permittivity and Born charges with their ground state (20 atoms, 84 k-points, further k-points of its own for the field's response): 3.2 min on 16 vCPUs (Intel Xeon).", "phonopy, phonon spectrum and thermal properties from given force constants (20 atoms): 3 s on 4 vCPUs (AMD EPYC).", "phonopy, phonon density of states from given force constants (20 atoms): 2 s on 4 vCPUs (AMD EPYC).", "phonopy, phonon dispersion from given force constants (20 atoms): 2 s on 4 vCPUs (AMD EPYC).", "Together these used 41 vCPU-hours."]}}